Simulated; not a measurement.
{"formula": "Na2NiAlF7", "space_group": "Imma", "property": "lattice thermal conductivity", "of": {"temperature_K": 300}, "method": {"name": "the phonons' Boltzmann equation by relaxation times, with three-phonon and isotope scattering but none by spins, and wave-like tunnelling between branches, on forces from r²SCAN+U", "program": "The DFT code and phono3py 4.13, with our own scripts for the force constants", "known_error": "In our tests near 300 K, some in PBEsol, crystals that were too anharmonic for this method or had imaginary modes came out at 0.3 to 4 times the measured value."}, "notes": ["The crystal is taken as perfectly ordered, and any mixing of its elements on one kind of site, as in a solid solution, would usually lower the conductivity, and greatly if their masses differ widely.", "The forces are those of the antiferromagnetic state that was calculated, at 0 K. Heat that the spins carry is left out, and so is their scattering of phonons. That scattering would lower the lattice's part, above all where the spins are disordered. In our test at 300 K, MnF₂, MnO and MnTe, and NiO and Fe₂O₃ with a U, came out at 0.7 to 1.4 times their measured conductivities, but Cr₂O₃ at 3.4 times.", "An element's sites are numbered in the order in which the structure lists them.", "Wavevectors q are in the reciprocal axes of the conventional cell. After ≡ comes the shortest equivalent one.", "The remaining notes are on the crystal's structure and ground state.", "In our tests on five chlorides and bromides, the gap in r²SCAN with a U was up to 1.5 eV too narrow. We have tested no fluoride, whose gap may be several eV too narrow.", "r²SCAN+U can choose the wrong magnetic order, or give one to a crystal that really has none."], "caution": "Some of these results are doubtful; see the notes after them.", "values": {"conductivity_W_per_m_K": null}, "structure": {"cell": {"a": 7.029, "b": 10.033, "c": 7.324}, "sites": [["Na", "4a", 0, 0, 0], ["Na", "4c", 0.25, 0.25, 0.25], ["Ni", "4d", 0.25, 0.25, 0.75], ["Al", "4b", 0, 0, 0.5], ["F", "4e", 0, 0.25, 0.8735], ["F", "8h", 0, 0.084, 0.2781], ["F", "16j", 0.187, 0.1124, 0.5651]], "relaxed_in": "r²SCAN+U (U = 2.4 eV on Ni)", "starting_structure": "a calculated one from the Materials Project"}, "ground_state": {"method": "r²SCAN+U", "program": "dft", "energy_above_hull_meV_per_atom": 4, "magnetic_order": "antiferromagnetic"}, "notes_on_the_results": {"notes": ["The conductivity isn't settled, since the fitted force constants give imaginary phonons, among them one of 12i cm⁻¹ at the zone-boundary point q = (0, 0, 1) ≡ (0, 1, 0) (in the Brillouin zone of Imma), with 74% of its kinetic energy on F (51% on F3 and 18% on F2), 14% on Na (14% on Na1) and 12% on Al, so the crystal may be unstable at 0 K in this method, though the error from the fit or the k-points can be as large in a soft mode.", "With the imaginary modes simply left out, phono3py gives 1.1 W/(m K) at 300 K, as a mean over directions, with principal values from 0.99 to 1.1. That is by relaxation times and tunnelling, and without four-phonon scattering. It may be far off, and counts as no value. In our test in DFT, five real crystals with modes of up to 110i cm⁻¹ came out at 0.3 to 1.9 times their measured conductivities.", "Its harmonic spectrum, by frozen waves, leaves it unsettled whether any mode is imaginary. The lowest came out at 10i cm⁻¹ at the zone-boundary point q = (0, 0, 1) ≡ (0, 1, 0)."]}, "run_times": {"this_property": ["Drawing of randomly displaced supercells: 2 s on 4 vCPUs (Intel Xeon).", "r²SCAN+U single point, 68 runs (spin-polarised): from 11 s (66 atoms, 4 k-points) to 67 s (110 atoms, 9 k-points) on 16 vCPUs (AMD EPYC), summing to 24 min.", "PBEsol+U single point (22 atoms, 48 k-points, spin-polarised): 25 s on 4 vCPUs (AMD EPYC).", "PBEsol+U single point (22 atoms, 144 k-points, spin-polarised): 12 s on 16 vCPUs (AMD EPYC).", "PBEsol+U relaxation (22 atoms, 48 k-points, spin-polarised, 6 steps): 14 s on 16 vCPUs (AMD EPYC).", "PBEsol+U single point with band energies, 2 runs (22 atoms, 144 k-points, spin-polarised): 14 s (bands at 38 k-points) and 23 s (bands at 77 k-points) on 16 vCPUs (AMD EPYC).", "PBEsol+U DFPT permittivity and Born charges with their ground state (22 atoms, 45 k-points, further k-points of its own for the field's response, spin-polarised): 41 s on 16 vCPUs (AMD EPYC).", "phono3py, harmonic phonons, after a fit of force constants to given forces (22 atoms, 250 q-points): 86 s on 16 vCPUs (AMD EPYC).", "phono3py, phonon Boltzmann transport by relaxation times with three-phonon scattering, after a fit of force constants to given forces (22 atoms, 250 q-points): 2.6 min on 16 vCPUs (AMD EPYC).", "Together these used 7.9 vCPU-hours."]}}